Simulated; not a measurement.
{"formula": "ZnS", "space_group": "R3m", "property": "thermal expansion", "method": {"name": "the quasi-harmonic approximation to first order (Grüneisen's relation), by finite displacements in r²SCAN", "program": "The DFT code for the forces and stresses, with our own scripts for the phonons and their sums", "known_error": "In our test of r²SCAN on 31 insulators without moments, mostly simple and all bonded in three dimensions, the mean coefficient near 300 K was typically 9% from the measured one, and nine in ten were within 20%, while the seven whose axes were compared, all uniaxial, were typically 1 × 10⁻⁶/K off along an axis and 4 at worst, which a crystal that expands more may exceed."}, "notes": ["The phonons are frozen waves at 7 special wavevectors, in supercells of up to 40 atoms, with the crystal pulled and pushed by up to 0.8%.", "The modes and the stiffness are kept as at 0 K, so above 300 K a real crystal's coefficient usually rises further than these do.", "The full quasi-harmonic approximation, which lets the crystal soften as it swells and here, as a simplification, takes each frequency as a straight line in the strain, tends to overshoot in insulators.", "The listed modes are at the volume of 0 K, and their Grüneisen parameters are for pressure from all sides. A single mode's is less sure than a group's, above all at a low frequency.", "Left out are defects, melting and other changes of phase, and any anharmonicity beyond the modes' shift with strain.", "A mean coefficient is over the directions, and at one temperature unless a range is named. The bulk moduli are Reuss's bound. Those at 0 and 300 K are the static lattice's at those temperatures' volumes, so they have only the softening that comes from swelling. The modes are grouped by frequency, and their Grüneisen parameters are weighted by heat capacity. Those, the thermal pressures and any compliances are at the volume of 0 K with zero-point motion, and the mean coefficient is the thermal pressure over three times the modulus there.", "Wavevectors q are in the reciprocal axes of the conventional cell.", "The remaining notes are on the crystal's structure and ground state.", "The gap in r²SCAN is typically 20 to 30% too narrow, by our tests."], "structure": {"cell": {"a": 3.807, "c": 46.807}, "sites": [["Zn", "3a", 0, 0, 0], ["Zn", "3a", 0, 0, 0.1334], ["Zn", "3a", 0, 0, 0.2667], ["Zn", "3a", 0, 0, 0.4], ["Zn", "3a", 0, 0, 0.5335], ["S", "3a", 0, 0, 0.0499], ["S", "3a", 0, 0, 0.1834], ["S", "3a", 0, 0, 0.3166], ["S", "3a", 0, 0, 0.45], ["S", "3a", 0, 0, 0.5834]], "relaxed_in": "r²SCAN", "starting_structure": "a measured one from the Crystallography Open Database"}, "values": {"mean_linear_expansion_at_300_K_1e-6_per_K": 7.2, "expansion_by_axis_at_300_K_1e-6_per_K": {"a": 7.4, "b": 7.4, "c": 6.7}, "thermal_pressure_by_axis_at_300_K_MPa_per_K": {"a": 1.6, "b": 1.6, "c": 1.6}, "compliances_at_0_K_per_TPa": {"S11 + S12": 6.31, "S13": -1.86, "S33": 7.83}, "mean_linear_expansion_by_temperature_1e-6_per_K": {"100 K": 2.3, "200 K": 5.9, "300 K": 7.2, "400 K": 7.7, "500 K": 7.9, "700 K": 8.2, "1000 K": 8.3, "1300 K": 8.4}, "mean_linear_expansion_from_300_to_1000_K_1e-6_per_K": 8.0, "fully_quasi_harmonic_expansion_at_300_K_1e-6_per_K": 7.4, "mean_gruneisen_parameter_at_300_K": 0.87, "mean_frequency_by_third_of_the_modes_cm-1": {"lowest": 89, "middle": 230, "highest": 318}, "gruneisen_parameter_by_third_of_the_modes": {"lowest": -0.2, "middle": 1.4, "highest": 1.5}, "part_of_mean_expansion_by_third_of_the_modes_1e-6_per_K": {"lowest": -0.5, "middle": 3.9, "highest": 3.7}, "thermal_pressure_at_300_K_MPa_per_K": 1.7, "zero_point_swelling_percent_of_volume": 0.53, "volume_at_300_K_Å3_per_atom": 19.75, "density_at_300_K_g_per_cm3": 4.1, "static_bulk_modulus_GPa": 78, "bulk_modulus_at_0_K_GPa": 77, "bulk_modulus_at_300_K_GPa": 76, "heat_capacity_at_constant_pressure_at_300_K_J_per_K_mol_atoms": 22.7, "specific_heat_at_300_K_J_per_g_K": 0.465, "calculated_wavevectors": [{"at": "q = (0, 0, 3/2)", "percent_of_zone": 6.2, "modes_as_cm-1_and_gruneisen_parameter": [[28, -0.4], [28, -0.4], [28, -0.3], [28, -0.3], [63, 1.2], [63, 1.3], [64, -0.8], [64, -0.8], [64, -0.7], [64, -0.7], [72, -1.0], [72, -1.0], [161, 1.1], [162, 1.1], [195, 0.94], [273, 1.77], [273, 1.77], [273, 1.76], [273, 1.76], [276, 1.82], [276, 1.82], [277, 1.83], [277, 1.83], [282, 1.83], [282, 1.83], [336, 1.32], [337, 1.3], [337, 1.26], [340, 1.13], [340, 1.12]]}, {"at": "q = (0, 1/4, 5/4)", "percent_of_zone": 25.0, "modes_as_cm-1_and_gruneisen_parameter": [[63, -0.5], [64, -0.5], [67, -0.2], [68, -0.2], [83, -0.4], [83, -0.5], [88, -0.6], [98, 0.2], [105, 0.4], [115, 0.4], [132, 1.1], [140, 1.1], [169, 1.1], [172, 1.14], [186, 1.19], [280, 1.8], [280, 1.8], [282, 1.86], [283, 1.84], [287, 1.8], [288, 1.79], [293, 1.79], [299, 1.69], [301, 1.61], [304, 1.43], [332, 1.3], [332, 1.29], [333, 1.38], [337, 1.2], [337, 1.26]]}, {"at": "q = (1/4, 0, 1)", "percent_of_zone": 12.5, "modes_as_cm-1_and_gruneisen_parameter": [[59, -0.6], [63, -0.3], [69, -0.4], [72, -0.2], [79, -0.4], [85, -0.5], [88, -0.6], [97, 0.3], [105, 0.3], [116, 0.5], [133, 1.0], [141, 1.1], [165, 1.1], [176, 1.15], [185, 1.19], [279, 1.88], [279, 1.8], [282, 1.8], [285, 1.8], [286, 1.82], [290, 1.79], [293, 1.79], [298, 1.69], [301, 1.6], [304, 1.43], [332, 1.32], [332, 1.33], [333, 1.33], [336, 1.21], [338, 1.25]]}, {"at": "q = (1/2, 0, 1/2)", "percent_of_zone": 6.2, "modes_as_cm-1_and_gruneisen_parameter": [[72, -1.1], [84, -0.7], [84, -0.5], [85, -0.6], [91, -0.1], [93, -0.6], [93, -0.6], [93, -0.1], [105, 0.2], [111, 0.3], [183, 0.87], [191, 1.07], [197, 1.14], [198, 0.96], [202, 1.13], [286, 1.82], [290, 1.8], [292, 1.8], [292, 1.79], [298, 1.8], [299, 1.7], [300, 1.76], [303, 1.76], [308, 1.56], [308, 1.44], [325, 1.38], [326, 1.35], [330, 1.37], [332, 1.42], [337, 1.46]]}, {"at": "q = (0, 1/2, 1)", "percent_of_zone": 12.5, "modes_as_cm-1_and_gruneisen_parameter": [[76, -0.9], [76, -0.9], [83, -0.6], [90, -0.6], [90, -0.6], [92, -0.1], [93, -0.6], [94, -0.2], [105, 0.2], [112, 0.3], [184, 0.92], [190, 0.94], [197, 1.08], [197, 1.18], [204, 1.05], [287, 1.81], [288, 1.81], [291, 1.83], [294, 1.77], [296, 1.78], [298, 1.77], [303, 1.76], [305, 1.69], [305, 1.57], [309, 1.44], [325, 1.38], [327, 1.33], [328, 1.37], [335, 1.42], [336, 1.46]]}, {"at": "q = (1/4, 1/4, 3/4)", "percent_of_zone": 25.0, "modes_as_cm-1_and_gruneisen_parameter": [[82, -0.5], [86, -0.5], [91, -0.1], [99, 0.1], [101, 0.1], [106, 0.2], [110, 0.2], [112, 0.2], [112, 0.2], [117, 0.2], [168, 1.1], [180, 1.07], [188, 1.23], [189, 1.09], [191, 1.14], [289, 1.84], [290, 1.79], [292, 1.76], [294, 1.53], [299, 1.52], [302, 1.57], [309, 1.55], [310, 1.63], [310, 1.59], [312, 1.58], [326, 1.51], [327, 1.49], [330, 1.45], [333, 1.43], [335, 1.42]]}, {"at": "q = (1/4, 1/4, 3/2)", "percent_of_zone": 12.5, "modes_as_cm-1_and_gruneisen_parameter": [[84, -0.3], [88, -0.2], [91, -0.2], [93, -0.2], [102, 0.2], [105, 0.2], [111, 0.2], [111, 0.2], [112, 0.2], [118, 0.2], [172, 1.08], [175, 1.07], [188, 1.25], [190, 1.11], [192, 1.1], [289, 1.83], [290, 1.8], [293, 1.68], [293, 1.61], [299, 1.52], [302, 1.57], [309, 1.53], [310, 1.64], [310, 1.61], [312, 1.58], [326, 1.43], [327, 1.53], [330, 1.49], [333, 1.41], [335, 1.43]]}]}, "measured": ["Measured on ZnS (zincblende, F-43m): Grüneisen parameter -0.14 (low-temperature limit, from thermal expansion).", "Measured on ZnS (phase not stated): Grüneisen parameter 0.76 (298 K).", "Measured on ZnS (zincblende, F-43m): bulk modulus 75 GPa.", "Measured on ZnS (F-43m): bulk modulus 77.1 GPa.", "Measured on ZnS (phase not stated): bulk modulus 76.9 GPa.", "Measured on ZnS (phase not stated): density 4.079 g/cm³ (300 K).", "Measured on ZnS (wurtzite, P63mc): density 4.0859 g/cm³ (298 K, X-ray diffraction).", "Measured on ZnS (sphalerite, F-43m): heat capacity 46 J/(mol K).", "Measured on ZnS (phase not stated): heat capacity 45.2 J/(mol K) (298 K).", "Measured on ZnS (cubic, F-43m): heat capacity 45.8 J/(mol K) (300 K).", "Measured on ZnS (phase not stated): linear thermal expansion coefficient 6.2 10⁻⁶/K (300 K).", "Measured on ZnS (hexagonal, P63mc): linear thermal expansion coefficient 6.5 10⁻⁶/K (in the basal plane).", "Measured on ZnS (P63mc): linear thermal expansion coefficient 4.59 10⁻⁶/K (along c, 300 K, handbook value).", "Measured on ZnS (phase not stated): linear thermal expansion coefficient 6.8 10⁻⁶/K.", "Measured on ZnS (P63mc): linear thermal expansion coefficient 6.54 10⁻⁶/K (in the basal plane, 300 K, handbook value).", "Measured on ZnS (α (hexagonal), P63mc): linear thermal expansion coefficient 4.59 10⁻⁶/K (single crystal, along c).", "Measured on ZnS (phase not stated): linear thermal expansion coefficient 6.6 10⁻⁶/K (273 K, CVD).", "Measured: volume 19.85 Å³/atom (15-layer polytype, diffraction)."], "ground_state": {"method": "r²SCAN", "program": "dft", "energy_above_hull_meV_per_atom": 0, "magnetic_order": "none"}, "notes_on_the_results": {"notes": ["As a check, a set that samples the zone more coarsely (2 special wavevectors, in supercells of up to 40 atoms) gives a mean coefficient of 7.5 × 10⁻⁶/K and a mean Grüneisen parameter of 0.90, both at 300 K. Along an axis the two sets' coefficients differ by up to 0.4 × 10⁻⁶/K. Both sets were chosen by the learned potentials PET-OMAD and PET-MAD, which give 6.6 and 6.8 × 10⁻⁶/K for the mean coefficient at 300 K, on structures that the potentials relaxed and DFT didn't.", "In the coarser set of wavevectors, the Grüneisen parameters of the groups of modes differ by up to 0.08, and their mean frequencies by up to 4%.", "Modes with a negative Grüneisen parameter cancel 10% of what the rest adds to the mean coefficient. In the coarser set that share is 7%.", "In DFT the crystal has no imaginary mode at the wavevectors that were calculated for these numbers, near the volume that zero-point motion gives it. It is stable throughout the zone in the learned potentials PET-OMAD, PET-MAD and PET-OMat, on structures that the potentials relaxed and DFT didn't.", "A separate calculation of its harmonic spectrum, by frozen waves, found no imaginary mode at its own wavevectors."]}, "run_times": {"this_property": ["The learned potential PET-OMAD, relaxation, and quasi-harmonic phonons in supercells (10-atom unit cell): 77 s on 4 vCPUs (AMD EPYC).", "The learned potential PET-MAD, relaxation, and quasi-harmonic phonons in supercells (10-atom unit cell): 1.8 min on 4 vCPUs (AMD EPYC).", "The learned potential PET-OMat, relaxation, and quasi-harmonic phonons in supercells (10-atom unit cell): 77 s on 4 vCPUs (AMD EPYC).", "r²SCAN single point (10 atoms, 128 k-points): 13 s on 4 vCPUs (AMD EPYC).", "r²SCAN single point, 27 runs (10 atoms, 128 k-points): 9 to 14 s each on 4 vCPUs (AMD EPYC), summing to 4.8 min.", "r²SCAN single point, 540 runs: from 6 s (20 atoms, 40 k-points) to 54 s (40 atoms, 24 k-points) on 16 vCPUs (AMD EPYC), summing to 2.8 h.", "Together these used 45 vCPU-hours."]}}